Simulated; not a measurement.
{"film": "amorphous In–Ga–Zn oxide (In:Ga:Zn = 1:2:1)", "defect": "one H in an oxygen vacancy", "series": "Single H atoms in oxygen vacancies in amorphous In–Ga–Zn oxide (In:Ga:Zn = 1:2:1), from site to site", "method": "Plane-wave PAW DFT in our DFT code, at the one k-point (¼, ¼, ¼) and at the film's own fixed lattice. r²SCAN found the structures, with the middle of a smooth cutoff at 330 eV in the searches and then at 540 eV. HSE06, DD-PBE0 and HISS are single points at those structures, at 510 eV. DD-PBE0 has 1/ε∞ = 0.287 of exact exchange, by the film's calculated ε∞, and HISS is a double range-separated hybrid. An even number of electrons was relaxed without spin, and then tested for a lower magnetic state in r²SCAN, but in the hybrids only at saddles with a narrow gap. \"HSE06, relaxed\" is no single point, but has each structure converged again in HSE06. At each charge DFT relaxed starting structures about the site, and for a full shell that stayed there a learned potential proposed more. The lowest form at the site was taken, which needn't be the lowest in the cell. Where hops were searched, it then settled, step by step, into any lower minimum that it reaches with its electrons kept, either over less than 0.2 eV or, if that minimum is no hop away, by a way no higher than its lowest hop. Values are for the settled form unless they say otherwise. Only forms with the H on metal were searched, and a hydroxyl beside trapped electrons may lie lower. Further electrons count as the defect's if a metal within 4.2 Å of the H has a good share of them, so their trap may be a new bond beside it. Some starts at −1 moved metals or an O by 1 to 3 Å to make room for one, and how fast such a form arises is unknown. The learned potential followed up only the first round of those starts, and only where that gave a new or lower form. A formation energy has the Fermi level at the conduction edge, counts O from ½O₂ and H from ½H₂ at rest, and has Kumagai and Oba's correction for a charge's images. A level (q/q′) is the Fermi level at which those charges tie. Levels are counted from the same method's conduction edge in the perfect cell, with its atoms at rest, so a negative one is in the gap and a positive one in the band. That edge is at Γ, from a 2×2×2 mesh. Electrons that spread over more than a quarter of the atoms are the band's, and give no value. Atoms' shares and charges, lengths and harmonic wavenumbers are r²SCAN's. A free energy adds the ideal gas and three modes for each atom that comes or goes, and no other change in the film's vibrations or edges. To see whether the glass itself had relaxed, each full shell's form was undone, with any missing O put back in the best of up to 25 holes. A form one hop away wasn't, and may include such a gain. It's the end of one of the lowest few hops, and others may end lower. In, Ga and Zn count as bonded to O within 2.65, 2.35 and 2.5 Å, and to H within 2.45, 2.2 and 2.25. A bond to O is broken or made if it passes that by 0.15 Å on both sides. Coordinates are in Å from the O, the vacant site, the H or the middle of two H.", "film's_making": "The film is modelled by 8 cubic, periodic and stoichiometric cells of 171 atoms, with no surface and no hydrogen of their own. A learned potential cooled each from a melt, at 10 K/ps from 1,900 to 700 K, at no pressure. r²SCAN relaxed the cells to zero pressure, though a cube keeps a shear stress of about 1 GPa, and aged them: it put a vacancy (neutral, and +2) or a proton at each O, or a hydride beside each metal atom, relaxed, undid that and relaxed again, and kept any form that was over 0.04 eV lower with no O–O or metal–metal bond. A wider search can still find lower ones. A sputtered or ALD film isn't made so, and its structure may differ.", "known_errors": "At 34 sites r²SCAN's search was repeated with twice the effort and another seed. Of their 60 forms, 49 kept their energy within 0.05 eV. Seven came out lower, by up to 0.4 eV (about 30% of r²SCAN's gap), and four higher, by up to 0.75. Forms in five compositions were relaxed again in cells eight times as large, in r²SCAN at the lower cutoff and with no new search. Some bare vacancies then gave their electrons to the band, and fell by 0.4 to 1.5 eV (30% of r²SCAN's gap or more), so the small cell can hold forms that a film wouldn't. They were all three neutral ones whose filled level lay within 0.3 eV of the conduction edge, three of 13 from there to 0.7, and seven of nine at +1 within 0.6, but none of 13 deeper forms. With electrons kept at the defect, 39 levels moved by 0.05 eV (root mean square; 4% of that gap), and 81 formation energies by 0.06, but 20 others, in which more than five atoms move over 0.5 Å, by 0.18 (15%). At the same structures, 16 r²SCAN levels differed in VASP by 0.04 eV, and 40 formation energies by 0.07 (root mean squares; 3 and 5% of the gap). From each method's conduction edge, 29 levels lay on average 0.57 eV higher in r²SCAN than in the RPA with G₀W₀'s edge, and 0.40 higher in HSE06 (19 and 14% of G₀W₀'s gap). DD-PBE0's and HISS's differed from the RPA's by 2 and 5% of it (root mean squares), though their gaps are 17% wider. Those tests were made before starts that rearrange the film were added at −1. With about twice the starts, that form's energy then stayed within 0.05 eV at 11 of 16 sites, fell at two, by up to 0.7 eV (about half of r²SCAN's gap), and rose at three, by up to 0.5. In cells eight times as large, 20 forms with two electrons trapped beside one H were relaxed again too. Five of the nine whose filled level lay over r²SCAN's conduction edge or within 0.3 eV of it gave them to the band, but none of 11 deeper ones. With their electrons kept, their levels moved by 0.05 eV (root mean square; 3% of r²SCAN's gap). ", "lab_check": "We found no measured thermodynamic level or formation energy of this defect in an amorphous film, so those and their trends with composition are unchecked. In crystalline ZnO, r²SCAN makes H on an O site a shallow donor, as is observed. Five of hydrogen's harmonic wavenumbers in crystalline ZnO and In₂O₃ were 5.3% from measured ones in r²SCAN (root mean square, with the stretches' anharmonicity taken out), which just misses our bar of 5%. This defect's two were 8% low and 5% high. HSE06's gap of amorphous InGaZnO₄ is 21% under measured ones, and DD-PBE0's and HISS's are 8 to 9% over.", "cell": {"atoms": "In18 Ga36 Zn18 O99", "side_Å": 12.81, "film's_density_g/cm³": 5.66}, "site": "cell 7, site 89 (In2Ga), an O that was chosen at random, apart from its cell's others", "that_O_in_the_perfect_film": {"its_metals_(and_how_many_O_each_has)": "Ga at 1.82 Å (4 O), In at 2.11 Å (5 O), In at 2.16 Å (6 O)", "Bader_charge_e": -1.29, "electron's_potential_energy_over_the_mean_at_O_eV": 0.06, "atoms_within_3.5_Å_xyz": "O 0.00 0.00 0.00; Ga 1.68 0.64 0.28; In -1.75 0.70 0.95; In -0.08 -1.22 -1.79; Zn -0.49 -2.35 1.49; O 0.42 -2.81 -0.22; O -2.17 -1.56 1.10; O 1.43 2.01 1.61; O 2.20 1.91 -0.98; O 2.08 -0.98 -2.04; O -2.33 -1.26 -1.61; O -0.19 0.65 -3.03; O -2.54 1.81 -0.72; O 3.11 -0.42 0.78; O -1.25 1.52 2.78"}, "cell's_gap_eV": {"r²SCAN": 1.63, "HSE06": 2.77, "DD-PBE0": 3.84, "HISS": 3.74, "HSE06, relaxed": 2.82}, "calculated_static_permittivity_in_the_correction": 12.2, "charges": [{"charge": "+1", "starting_structures": "24", "hydrogen_is": "H on metal", "hydrogen": [{"nearest_O_Å": 2.761, "its_metals": "Ga at 1.64 Å (3 O), In at 2.35 Å (4 O)", "Bader_charge_e": -0.47}], "from_the_chosen_site_Å": 0.23, "film's_change": {"furthest_move": "Zn by 0.58 Å", "move_over_0.5_Å": "1 Zn", "bonds_broken": "1 Zn–O", "bonds_made": "1 Zn–O"}, "atoms_within_3.5_Å_xyz": "H 0.00 0.00 0.00; Ga 1.52 0.57 0.21; In -2.06 0.64 0.95; In -0.27 -1.45 -1.97; O 1.26 1.91 1.54; O 0.11 -2.78 -0.27; O 1.98 1.85 -1.04; O -2.32 -1.55 1.04; O 1.88 -1.12 -2.13; O 2.94 -0.50 0.68; Zn -0.75 -2.52 1.58; O -0.34 0.51 -3.04; O -2.70 1.64 -0.80; O -2.47 -1.35 -1.68; O -1.36 1.41 2.68; O 1.05 -2.43 2.17", "H's_wavenumbers_cm⁻¹": [1527, 708, 640], "formation_energy_eV": {"r²SCAN": 3.72, "HSE06": 3.79, "DD-PBE0": 4.28, "HISS": 4.48, "HSE06, relaxed": 3.78}, "of_which_the_images'_correction_in_r²SCAN_eV": 0.12, "to_add_for_a_free_energy_eV": {"for its O, against 0.2 bar of O₂": {"100 °C": -0.39}, "for its H, against 0.05 bar of H₂": {"100 °C": 0.29}, "note": "Those two gases can't be in equilibrium together. In H₂, water sets a far lower potential for O, which wasn't calculated."}}, {"charge": "0", "starting_structures": "11, of which 8 gave electrons to the conduction band", "hydrogen_is": "H on metal", "hydrogen": [{"nearest_O_Å": 2.684, "its_metals": "In at 1.86 Å (4 O), Zn at 1.87 Å (3 O), Ga at 2.19 Å (3 O)", "Bader_charge_e": -0.42}], "trapped_electrons": {"of_the_highest_filled_level": "Ga with 3 O has 23% (and gains 0.50 e), In with 4 O has 8% (and gains 0.23 e), Zn with 3 O has 6% (and gains 0.12 e)", "closest_of_those_metals": "Ga–Zn at 2.83 Å, against 3.90 in the perfect film"}, "from_the_chosen_site_Å": 0.65, "film's_change": {"furthest_move": "Zn by 1.12 Å", "move_over_0.5_Å": "2 Zn and 1 In", "bonds_broken": "1 In–O and 2 Zn–O", "bonds_made": "1 In–O and 1 Zn–O"}, "trapped_electrons'_Kohn–Sham_level_eV": {"r²SCAN": 0.12, "HSE06": -0.4, "DD-PBE0": -1.33, "HISS": -0.94, "HSE06, relaxed": -0.44}, "formation_energy_eV": {"r²SCAN": 5.15, "HSE06": 4.97, "DD-PBE0": 5.05, "HISS": 5.37, "HSE06, relaxed": 4.95}}, {"charge": "−1", "starting_structures": "69, of which 37 gave electrons to the conduction band, 4 trapped their charge elsewhere in the film and 1 went to another place or bonding", "hydrogen_is": "H on metal", "hydrogen": [{"nearest_O_Å": 2.558, "its_metals": "In at 1.75 Å (4 O), In at 2.29 Å (5 O)", "Bader_charge_e": -0.42}], "trapped_electrons": {"of_the_highest_filled_level": "Ga with 3 O has 21% (and gains 0.74 e), Zn with 3 O has 18% (and gains 0.43 e)", "closest_of_those_metals": "Ga–Zn at 2.44 Å, against 3.90 in the perfect film"}, "from_the_chosen_site_Å": 1.53, "film's_change": {"furthest_move": "Zn by 1.31 Å", "move_over_0.5_Å": "2 Zn, 1 O and 1 In", "bonds_broken": "1 In–O and 2 Zn–O", "bonds_made": "1 In–O and 1 Zn–O"}, "atoms_within_3.5_Å_xyz": "H 0.00 0.00 0.00; In -0.91 0.48 1.42; In -0.81 1.03 -1.88; O 0.71 -0.39 -2.42; O -2.12 1.44 -0.24; Ga 2.55 -0.56 1.00; In 0.86 -2.31 -1.36; O -1.34 -2.31 -1.11; Zn 0.95 -2.32 1.54; O -0.13 2.65 1.51; O 0.44 2.68 -1.55; O 3.01 0.78 -0.29; O -0.97 -2.65 1.57; O 2.29 0.94 2.28; O -0.41 0.57 3.41; O -2.93 -0.19 1.86", "H's_wavenumbers_cm⁻¹": [1648, 767, 485], "trapped_electrons'_Kohn–Sham_level_eV": {"r²SCAN": -0.47, "HSE06": -1.11, "DD-PBE0": -2.06, "HISS": -1.7, "HSE06, relaxed": -1.08}, "formation_energy_eV": {"r²SCAN": 5.2, "HSE06": 4.82, "DD-PBE0": 4.46, "HISS": 4.93, "HSE06, relaxed": 4.77}, "of_which_the_images'_correction_in_r²SCAN_eV": 0.09, "to_add_for_a_free_energy_eV": {"for its O, against 0.2 bar of O₂": {"100 °C": -0.39}, "for its H, against 0.05 bar of H₂": {"100 °C": 0.29}, "note": "Those two gases can't be in equilibrium together. In H₂, water sets a far lower potential for O, which wasn't calculated."}}], "level_(+1/−1)_from_the_conduction_edge_eV": {"r²SCAN": 0.74, "HSE06": 0.51, "DD-PBE0": 0.09, "HISS": 0.22, "HSE06, relaxed": 0.49}, "stable_charge_at_the_conduction_edge,_before_any_hop": {"r²SCAN": "+1", "HSE06": "+1", "DD-PBE0": "+1", "HISS": "+1", "HSE06, relaxed": "+1"}, "those_methods_agree_on_it": true, "formation_energy_of_this_site's_vacancy_with_no_H,_before_any_settling_elsewhere,_by_charge_eV": {"+2": {"r²SCAN": 5.33, "HSE06": 5.58, "DD-PBE0": 6.53, "HISS": 6.75, "HSE06, relaxed": 5.61}, "0": {"r²SCAN": 4.12, "HSE06": 3.94, "DD-PBE0": 4.03, "HISS": 4.41, "HSE06, relaxed": 3.92}}, "energy_of_filling_it_from_H₂,_for_each_H,_with_electrons_at_the_conduction_edge_eV": {"from charge 0 to +1": {"r²SCAN": -0.4, "HSE06": -0.15, "DD-PBE0": 0.25, "HISS": 0.07, "HSE06, relaxed": -0.14}, "from charge +2 to +1": {"r²SCAN": -1.61, "HSE06": -1.78, "DD-PBE0": -2.25, "HISS": -2.27, "HSE06, relaxed": -1.83}}, "notes": ["At charge 0, in r²SCAN, HSE06 and relaxed HSE06, the highest filled level lies over the conduction edge or within 0.6 eV of it, so in a larger cell the band may take its electrons.", "At charge −1, a start whose charge was trapped further off, and so doesn't count as this defect's, lay 0.3 eV lower in the search."], "note_on_the_runs": "A run of rough relaxations has up to four, with the time of all and the steps of the longest.", "run_times": ["rough r²SCAN relaxations of a search, in our DFT code, 13 runs (171 atoms): 40 to 350 s each on 8 vCPUs (AMD EPYC, Intel Xeon).", "relaxations with a learned potential, and not DFT, 2 runs (171 atoms): 3 to 7 s each on one shared H100.", "rough r²SCAN relaxations of a search, in our DFT code, 33 runs (171 atoms): 136 to 3,134 s each on 4 vCPUs (AMD EPYC, Intel Xeon).", "r²SCAN relaxation and single point, in our DFT code, 5 runs (171 atoms): 145 to 1,215 s each on 8 vCPUs (AMD EPYC, Intel Xeon).", "single points in HSE06, DD-PBE0, HISS, with the search for lower states, in our DFT code, 2 runs (171 atoms): 44 to 53 s each on one H200.", "HSE06 relaxation and single point, in our DFT code, 2 runs (171 atoms): 22 to 30 s each on one H200.", "r²SCAN force constants by finite differences, in our DFT code, 3 runs (171 atoms): 230 to 259 s each on 8 vCPUs (AMD EPYC).", "single points in HSE06, DD-PBE0, HISS, with the search for lower states, in our DFT code, 2 runs (171 atoms): 46 to 129 s each on one H100.", "HSE06 relaxation and single point, in our DFT code, 2 runs (171 atoms): 24 to 52 s each on one H100.", "the molecule O₂ in each method, in our DFT code (2 atoms): 88 s on one H200.", "the molecule H₂ in each method, in our DFT code (2 atoms): 43 s on one H200.", "r²SCAN relaxation and single point, in our DFT code (171 atoms): 12 s on one H200.", "single points in r²SCAN, HSE06, DD-PBE0, HISS, with the search for lower states, in our DFT code (171 atoms): 122 s on one H200.", "single points in HSE06, with the search for lower states, in our DFT code (171 atoms): 40 s on one H200."]}